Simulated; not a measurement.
{"step": "H in the O vacancy → the vacancy + H on a nearby anion, in a cell of charge +1", "site": "a vacancy of O", "place": "0.8 Å into the orthorhombic Hf₀.₅Zr₀.₅O₂ from interface 1, orthorhombic Hf₀.₅Zr₀.₅O₂(100) under amorphous Al₂O₃", "stack": "orthorhombic Hf₀.₅Zr₀.₅O₂(100) on amorphous Al₂O₃", "series": ["the reactions of one O vacancy (at O137, a vacancy of O) in a stack of orthorhombic Hf₀.₅Zr₀.₅O₂(100) on amorphous Al₂O₃, by the reagent", "the step H in the O vacancy → the vacancy + H on a nearby anion, in a cell of charge +1, at the O vacancy of orthorhombic Hf₀.₅Zr₀.₅O₂ in a stack of orthorhombic Hf₀.₅Zr₀.₅O₂(100) on amorphous Al₂O₃, by its depth at interface 1, orthorhombic Hf₀.₅Zr₀.₅O₂(100) under amorphous Al₂O₃"], "model": "The clean cell has 285 atoms and is 11.3 × 11.3 Å in the plane. It repeats 13 Å of orthorhombic Hf₀.₅Zr₀.₅O₂ and 11 Å of amorphous Al₂O₃, with no vacuum. The periodic stack has 13 Å of orthorhombic Hf₀.₅Zr₀.₅O₂(100), at its own lattice, and 11 Å of amorphous Al₂O₃, with two abrupt interfaces and no hydrogen. The crystal's longest axis is normal to the interfaces, so it is polarised along them, and not across them. The glass was melted and quenched between the crystal's faces, with springs to keep the crystal whole, on the learned potential NEP89, and then annealed on the learned potential PET-MAD, while a restraint kept the layers from polarising along the normal. This one was chosen from 8 that r²SCAN relaxed, by their energies, gaps, built-in fields and odd coordinations. It was made with Hf, of which Zr then replaced half, in an ordered pattern. r²SCAN aged it by keeping whichever of 322 local disturbances lowered it, and relaxed its atoms and its period. The disorder of so small a cell leaves a built-in field of about 0.3 V/nm in the orthorhombic Hf₀.₅Zr₀.₅O₂, in r²SCAN. It is one model of many possible local structures.", "method": "Plane-wave PAW DFT in our DFT code, with waves that fade out about a cutoff of 510 eV and end at 561, the one k-point (¼, ¼, ¼) and 0.01 eV of Gaussian smearing. A model of springs sketched routes for this step, with its possible partners and the sides from which they meet. A learned potential followed those, and proposed 4 routes. The meta-GGA r²SCAN took a single point at each one's top, and relaxed the ends of the lowest 3, with all atoms free in a fixed lattice. It ran a climbing-image nudged elastic band of five inner images on 1 of them. The screened hybrid HSE06 then relaxed that route's ends and band again. The values in the double range-separated hybrid HISS are single points on HSE06's structures. A charge's periodic images are removed by this study's own solution of Komsa and Pasquarello's model for layered dielectrics. A band edge is the bulk's in the same functional, lined up by the potential in its layer. Every functional's start, top and end were solved with a search for lower electronic states. This is one step at one site of one model, and another mechanism can be lower. The energies have no vibrations, tunnelling or temperature.", "known_errors": "Against 10 measured activation energies of H₂'s reaction with dangling bonds and of the H's loss, with zero-point terms, HSE06 was 0.35 eV off on average (16% of their size). That missed our marks, but beat predicting no change between like cases. The others' mean misses were: HISS 0.36 eV (17%), r²SCAN 0.39 eV (18%). At the Si and Ge of a channel, its barriers counted from H₂ in the gas were on average 0.33 eV too low (21%), and its energies to free an H atom 0.48 eV too high (18%). Some of the measured barriers count from H₂ dissolved in the oxide, which could move that first error by 0.1 eV (6%) either way. Those are all in Si, SiGe, SiC or SiO₂, and no other material's, passivant's or step's energy was checked. In 162 cases drawn at random, a wider search from another seed found a top over 0.1 eV lower in r²SCAN for 11, by up to 1.05 eV (65% of its barrier). In 124 cases, VASP's r²SCAN barrier on the same structures differed by 0.01 eV on average (0.9%).", "notes": ["In HSE06 and r²SCAN the top still has the end's bonds unstretched. They change between other images, where a top of their own wasn't climbed, and could be higher.", "In r²SCAN another route's end, with the products placed otherwise, lies 0.32 eV under this one's, so the barrier from there is that much higher."], "conventions": "The reaction energy is the end's less the start's. Each is this route's own local minimum, with the reactants or the products side by side, and their lowest form can lie well under it. Atoms keep their numbers in the clean stack, but for added ones and the site's own H, which follow those, and z runs across the layers. Each near atom is given in one periodic image, so a bond may cross the cell's edge. An IAO charge is an atom's charge in our DFT code's intrinsic atomic orbitals. This thin cell's gap is wider than the bulk's, so it can hold a carrier on atoms that it would leave in a thick layer.", "bonds_in_HSE06": {"broken": ["Zr43–H286", "Hf47–H286", "Al180–O237", "Al180–H286"], "formed": ["O237–H286"]}, "barrier_eV": {"HSE06": 3.71, "HISS": 3.91, "r²SCAN": 3.9}, "reverse_barrier_eV": {"HSE06": 0.56, "HISS": 0.57, "r²SCAN": 0.58}, "reaction_energy_eV": {"HSE06": 3.16, "HISS": 3.34, "r²SCAN": 3.32}, "agreement_of_the_functionals": {"spread_of_the_barrier": "0.20 eV, or 5% of HSE06's barrier", "all_give_the_reaction_energy_one_sign": true}, "paths": {"HSE06": {"distance_along_it_angstrom": [0.0, 0.75, 1.57, 2.16, 3.07, 4.0, 4.93], "uncorrected_energy_eV": [0.0, 0.48, 2.4, 2.99, 3.7, 3.4, 3.15], "lengths_angstrom": {"Zr43–H286": [2.15, 2.16, 2.47, 2.85, 3.42, 4.14, 4.82], "Hf47–H286": [2.12, 2.36, 2.79, 3.06, 3.51, 4.09, 4.57], "Al180–O237": [1.95, 2.27, 2.53, 2.74, 2.96, 2.62, 2.62], "Al180–H286": [1.88, 1.84, 1.94, 2.07, 2.02, 2.32, 3.05], "O237–H286": [2.44, 2.22, 1.46, 1.05, 0.97, 0.97, 1.04]}}, "r²SCAN": {"distance_along_it_angstrom": [0.0, 1.0, 1.97, 3.05, 3.79, 4.44, 4.96], "uncorrected_energy_eV": [0.0, 0.86, 2.98, 3.89, 3.59, 3.47, 3.31], "lengths_angstrom": {"Zr43–H286": [2.14, 2.2, 2.72, 3.43, 3.99, 4.47, 4.83], "Hf47–H286": [2.12, 2.45, 2.96, 3.51, 3.98, 4.31, 4.57], "Al180–O237": [1.94, 2.47, 2.67, 2.95, 2.66, 2.53, 2.58], "Al180–H286": [1.89, 1.79, 2.01, 2.01, 2.2, 2.66, 3.04], "O237–H286": [2.44, 2.15, 1.18, 0.98, 0.99, 0.99, 1.06]}}}, "hydrogen's_vibrations_in_r²SCAN": {"moving_atoms_with_all_others_held": ["H286"], "harmonic_modes_per_cm": {"start": [862, 1218, 1328], "top": ["780i", 1037, 3368], "end": [1161, 1410, 2075]}, "zero_point_energy_to_add_eV": {"barrier": {"H": 0.062, "D": 0.044}, "reverse_barrier": {"H": -0.015, "D": -0.011}, "reaction_energy": {"H": 0.077, "D": 0.054}}}, "rates": {"about": "Estimates as (kT/h) exp(−barrier/kT), with any zero-point term above, and with no entropy or tunnelling. They are for atoms that already lie as at that end, so the supply of a reactant isn't in them. A barrier under 0.15 eV has none, nor has a path with no top between its ends, or an end that is held or that lies over a dip. The isotope ratio is from the harmonic partition functions of the modes above. An error of 0.1 eV is a factor of 18 at 125 °C, and of 6 at 400 °C.", "forward at 125 °C": {"log10_per_second": {"HSE06": -34.8, "HISS": -37.4, "r²SCAN": -37.2}, "spread_in_decades": 2.6, "rate_over_that_with_D_for_every_moving_H": 0.6}, "forward at 400 °C": {"log10_per_second": {"HSE06": -15.1, "HISS": -16.6, "r²SCAN": -16.5}, "spread_in_decades": 1.5, "rate_over_that_with_D_for_every_moving_H": 0.9}, "reverse at 125 °C": {"log10_per_second": {"HSE06": 6.0, "HISS": 5.9, "r²SCAN": 5.8}, "spread_in_decades": 0.2, "rate_over_that_with_D_for_every_moving_H": 1.2}, "reverse at 400 °C": {"log10_per_second": {"HSE06": 9.1, "HISS": 9.0, "r²SCAN": 8.9}, "spread_in_decades": 0.2, "rate_over_that_with_D_for_every_moving_H": 1.2}}, "electrons_in_HSE06": {"gap of orthorhombic Hf₀.₅Zr₀.₅O₂, eV": 5.57, "start": {"iao_charges": {"H286": -0.28, "Al180": 1.14, "Zr43": 1.6, "Hf47": 1.53, "O237": -0.89}}, "top": {"iao_charges": {"H286": 0.35, "Al180": 0.68, "Zr43": 1.5, "Hf47": 1.44, "O237": -0.75}, "localised orbitals over the valence edge of orthorhombic Hf₀.₅Zr₀.₅O₂": [{"eV": 3.12, "spin": "both", "filling": 1.0, "largest_shares": {"Al180": 0.23, "Zr43": 0.17, "Hf47": 0.14, "H286": 0.09}}, {"eV": 5.53, "spin": "both", "filling": 0.0, "largest_shares": {"Zr43": 0.31, "Hf49": 0.06, "O115": 0.05}}]}, "end": {"iao_charges": {"H286": 0.36, "Al180": 0.77, "Zr43": 1.47, "Hf47": 1.43, "O237": -0.79}, "localised orbitals over the valence edge of orthorhombic Hf₀.₅Zr₀.₅O₂": [{"eV": 3.3, "spin": "both", "filling": 1.0, "largest_shares": {"Al180": 0.25, "Zr43": 0.21, "Hf47": 0.16, "O265": 0.06}}, {"eV": 5.6, "spin": "both", "filling": 0.0, "largest_shares": {"Zr43": 0.28, "Hf49": 0.07, "O115": 0.05}}]}}, "ends_in_HSE06": {"start": [{"atom": "H286", "bonds_angstrom": {"Al180": 1.882, "Hf47": 2.119, "Zr43": 2.146}, "bond_angles_degrees": [100.4, 105.9, 148.7]}, {"atom": "Al180", "bonds_angstrom": {"O211": 1.776, "O253": 1.793, "O265": 1.842, "H286": 1.882, "O237": 1.951, "O149": 2.043}}, {"atom": "Zr43", "bonds_angstrom": {"O128": 2.069, "O143": 2.076, "O115": 2.105, "O104": 2.113, "H286": 2.146, "O99": 2.194, "O265": 2.194}}, {"atom": "Hf47", "bonds_angstrom": {"O130": 2.043, "O274": 2.077, "O120": 2.084, "O253": 2.098, "H286": 2.119, "O110": 2.155, "O261": 2.18}}, {"atom": "O237", "bonds_angstrom": {"Al155": 1.777, "Al192": 1.799, "Al180": 1.951}, "bond_angles_degrees": [109.3, 117.3, 133.4]}], "end": [{"atom": "H286", "bonds_angstrom": {"O237": 1.038}}, {"atom": "Al180", "bonds_angstrom": {"O253": 1.794, "O211": 1.826, "O265": 1.861, "O149": 1.906}, "bond_angles_degrees": [83.8, 89.4, 90.9, 95.7, 96.1, 173.0]}, {"atom": "Zr43", "bonds_angstrom": {"O143": 2.091, "O128": 2.095, "O115": 2.102, "O99": 2.186, "O265": 2.234, "O104": 2.261}}, {"atom": "Hf47", "bonds_angstrom": {"O130": 2.056, "O274": 2.079, "O253": 2.09, "O120": 2.1, "O110": 2.227, "O261": 2.26}}, {"atom": "O237", "bonds_angstrom": {"H286": 1.038, "Al192": 1.823, "Al155": 1.824}, "bond_angles_degrees": [93.7, 99.8, 148.5]}]}, "near_atoms_in_HSE06_angstrom": {"start": {"H286": [0.17, 0.34, -2.3], "O237": [0.11, -0.42, 0.03], "Al180": [-0.17, 1.35, -0.75], "O211": [-0.56, 2.0, 0.86], "Al155": [-1.34, -1.32, 0.53], "Al192": [1.87, -0.77, 0.09], "O253": [1.58, 1.72, -0.85], "O265": [-1.9, 1.08, -1.31], "Al179": [0.3, 1.63, 2.37], "O231": [0.84, -0.06, 2.74], "O274": [2.44, -0.8, -1.58], "O260": [-1.4, -2.73, -0.49], "O218": [-1.36, -1.59, 2.28], "O228": [3.11, 0.1, 1.06], "Zr43": [-1.75, -0.26, -3.04], "Hf47": [2.17, 0.93, -2.7], "O233": [2.31, -2.37, 0.76], "Al184": [0.13, -1.65, 3.25], "O149": [-0.59, 3.23, -1.44], "Al161": [-1.6, 3.45, 0.4], "Al152": [2.75, 0.37, 3.02], "O128": [-1.38, -2.27, -3.38], "O130": [0.93, 2.31, -3.56], "O99": [-0.34, 0.04, -4.7], "O120": [2.3, -0.62, -4.1], "O115": [-2.26, 1.55, -3.99]}, "top, those over 0.1 Å from the start": {"H286": [0.0, 0.0, 0.0], "O237": [0.22, -0.9, 0.3], "Al180": [-0.16, 1.7, -1.08], "O211": [-0.5, 1.9, 0.72], "Al155": [-1.43, -1.58, 0.65], "Al192": [2.04, -0.95, 0.12], "O253": [1.61, 1.91, -0.9], "O265": [-1.99, 1.29, -1.32], "O260": [-1.42, -2.89, -0.46], "O218": [-1.42, -1.71, 2.4], "Zr43": [-1.68, -0.17, -2.98], "O233": [2.47, -2.5, 0.76], "O149": [-0.63, 3.41, -1.48]}, "end, those over 0.1 Å from the start": {"H286": [0.42, -0.38, 1.38], "O237": [0.26, -0.69, 0.4], "Al180": [-0.17, 1.52, -0.95], "Al155": [-1.39, -1.44, 0.58], "Al192": [2.04, -0.9, 0.05], "O265": [-1.97, 1.21, -1.27], "O218": [-1.41, -1.66, 2.34], "Zr43": [-1.66, -0.2, -2.97], "Hf47": [2.06, 0.9, -2.69], "O233": [2.45, -2.46, 0.73]}}, "run_times": ["r²SCAN relaxation in our DFT code (285 atoms): 179 s on 16 vCPUs (AMD EPYC).", "r²SCAN single point with a search for lower states in our DFT code, 4 runs (285 atoms): 318 to 998 s each on 16 vCPUs (AMD EPYC, Intel Xeon).", "sketches of the reaction's routes from a model of springs: 5 s on 2 vCPUs (AMD EPYC).", "searches for saddles and their ends with a learned potential, and not DFT (285 atoms): 32 s on one shared H100.", "r²SCAN single point in our DFT code, 4 runs (285 atoms): 58 to 133 s each on 16 vCPUs (AMD EPYC, AMD EPYC 9R45, Intel Xeon).", "r²SCAN relaxation of a reaction's end in our DFT code, 6 runs (285 atoms): 165 to 510 s each on 16 vCPUs (AMD EPYC, Intel Xeon, Intel Xeon 6975P-C).", "r²SCAN elastic band in our DFT code (285 atoms): 3,471 s on 16 vCPUs (Intel Xeon).", "HSE06 relaxation in our DFT code (285 atoms): 685 s on 16 vCPUs (AMD EPYC).", "HSE06 single point with a search for lower states in our DFT code (285 atoms): 51 s on one H200.", "HSE06 relaxation of a reaction's end in our DFT code, 2 runs (285 atoms): 805 to 1,076 s each on 16 vCPUs (Intel Xeon).", "HSE06 elastic band in our DFT code (285 atoms): 6,708 s on 32 vCPUs (Intel Xeon).", "HSE06 single point with a search for lower states in our DFT code, 3 runs (285 atoms): 53 to 56 s each on one H100.", "HISS single point with a search for lower states in our DFT code, 3 runs (285 atoms): 70 to 78 s each on one H100.", "HISS single point with a search for lower states in our DFT code (285 atoms): 72 s on one H200.", "r²SCAN displacements of hydrogen in our DFT code, 3 runs (285 atoms): 254 to 467 s each on 16 vCPUs (Intel Xeon)."]}